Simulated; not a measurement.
{"title": "AsH₃(g) → AsH₂* + H*, at the two atoms of one dimer (bare Si and bare Si) on Si(001)-2×1, calculated in a cell of four dimers", "sort": "dissociative adsorption", "process": "epitaxy on Si from the vapour, or its doping, pretreatment or contamination", "equation": "AsH₃(g) → AsH₂* + H*", "surface": "Si(001)-2×1, calculated in a cell of four dimers: rows of dimers, four to a cell. It is clean. The site is the two atoms of one dimer (Si and Si), which are bare. In the equation, * marks a group on the surface.", "molecules": ["arsine"], "series": [{"series": "dissociative adsorption, as the face changes (reaction: AsH₃(g) → AsH₂* + H*; crystal: Si; cover of the other sites: none)", "what_changes": "the face", "here": "(001)-2×1 in a cell of four dimers, at the two atoms of one dimer (bare Si and bare Si)"}, {"series": "dissociative adsorption, as the reaction changes (crystal: Si; face: (001)-2×1 in a cell of four dimers; cover of the other sites: none; at the two atoms of one dimer (bare Si and bare Si))", "what_changes": "the reaction", "here": "AsH₃(g) → AsH₂* + H*"}], "method": {"slab": "The slab has 7 atomic layers, and was built at the bulk's r²SCAN+rVV10 lattice constants. Its lowest two layers are held, as is the underside's ending of H. The top's reconstruction and cover were chosen, and weren't tested against others. For this record DFT relaxed all but the 32 held atoms of the slab's 72 (Si₅₆H₁₆), in a periodic cell of 10.87 by 10.87 Å at 90° (1.18 nm²) that is 25 Å high.", "dft": "Plane-wave PAW DFT in our DFT code, with a cutoff of 510 eV (around which the plane waves fade out), a 2×2 mesh of k-points shifted from Γ by 0.5 and 0.5 of a step, Gaussian smearing of 0.02 eV and a dipole correction. Each gas is one molecule in a box, at the same cutoff. Structures were converged on r²SCAN+rVV10's own forces, to 0.03 eV/Å unless a doubt says otherwise, by our optimiser, in which a learned potential only chooses the next point. Each energy is then a single point with a search for lower electronic states, magnetic ones included. The values in HSE06-D3(BJ), rev-vdW-DF2 and RPBE are such single points on r²SCAN+rVV10's structures, and not those methods' own minima or saddles. RPBE has no dispersion term, so can put a state that dispersion binds, as it does a large adsorbed molecule, far too high.", "search": "Paths were searched with the potential PET-MAD (PET-MAD-S 1.6, learned from r²SCAN without spin), with D3(BJ) added. From 2 choices of reacting atoms it relaxed 210 poses with the bonds half made, tried to climb from 20 of them to saddles, and drove the bonds from 20 other starts, and found 35 paths, repeats included. Some of those tries were on this slab with its other bare atoms of group IV capped by H, since the potential can let them catch the fragments. A saddle from there was only a first guess on the bare slab. 3 of the lowest paths were then tried in DFT. The record gives one that runs downhill from the gas if there is one, and otherwise the lowest, preferring those without side reactions. Each saddle has a negative curvature in DFT, and was followed down on both sides. A lower path, or another reaction altogether, may exist. Any barrier between the gas and the path's start wasn't searched for in DFT.", "zero_point_terms": "They are harmonic, from the vibrations of 10 atoms at and around the reacting bonds, with all the others held. Each is for r²SCAN+rVV10's own states, and needn't suit a method whose value is between others.", "warnings": "The optimiser's points go through the program's interface for dynamics, which can warn of a trajectory's energy whenever the search jumps to an unrelated structure. A real change of electronic state at a given structure shows against its single point, and is then listed as a doubt."}, "known_errors": ["This sort of step missed our check against measurements. Against 3 measured activation energies of hydrides' and HCl's sticking on Si(001) and Ge(001), with zero-point terms added and the lowest of our mechanisms for each, r²SCAN+rVV10 was off by 0.33 eV on average (98% of their mean size), and too low in each. On the same structures the error was 0.26 eV (77%) in HSE06-D3(BJ), 0.21 eV (62%) in rev-vdW-DF2, 0.19 eV (57%) in RPBE. An apparent activation energy of sticking is only a rough measure of the saddle's energy from the gas.", "In 94 random steps of this kind, a second search with two to four times the tries found a path more than 0.1 eV lower, or one with no barrier, in 6, where barriers averaged 1.0 eV. Six slower ones hadn't ended, and neither search can find a mechanism that wasn't among its routes.", "On our structures, mostly of non-metals, VASP's single points repeated 133 of r²SCAN+rVV10's barriers to 0.008 eV on average (1% of their mean size), and 159 reaction energies to 0.012 eV (1%). A finer k-mesh moved such values by under 0.01 eV on average (under 1%), and by 0.17 eV at most.", "Energies are electronic ones, extrapolated to no smearing, with no zero-point, thermal or entropy terms and no spin–orbit coupling. They hold for this slab and coverage, and the slab's size wasn't varied for this case."], "reacting_bonds": {"site_and_mechanism": "AsH₂ goes to a surface Si atom and H to the other", "bonds_to_form": ["As73–Si6", "H74–Si8"], "bonds_to_break": ["As73–H74"]}, "outcome": "One saddle was found on the path.", "values": [{"quantity": "barrier", "definition": "The energy of the saddle less that of the path's start.", "eV": {"r²SCAN+rVV10": 0.58, "HSE06-D3(BJ)": 0.65, "rev-vdW-DF2": 0.56, "RPBE": 0.53}, "agreement": "The slab's 3 methods with dispersion span 0.09 eV, or 16% of r²SCAN+rVV10's value.", "zero_point_term_to_add_eV": {"r²SCAN+rVV10": -0.08}}, {"quantity": "saddle's energy from the gas", "definition": "The energy of the saddle less that of the reactants apart. It's negative where the saddle lies below the gas's level.", "eV": {"r²SCAN+rVV10": -0.42, "HSE06-D3(BJ)": -0.54, "rev-vdW-DF2": -0.29, "RPBE": 0.11}, "agreement": "The slab's 3 methods with dispersion agree on the sign, and span 0.25 eV, or 60% of r²SCAN+rVV10's value. RPBE, without dispersion, has the opposite sign to r²SCAN+rVV10.", "zero_point_term_to_add_eV": {"r²SCAN+rVV10": -0.01}}, {"quantity": "reverse barrier", "definition": "The energy of the saddle less that of the path's end.", "eV": {"r²SCAN+rVV10": 2.11, "HSE06-D3(BJ)": 2.06, "rev-vdW-DF2": 2.0, "RPBE": 1.99}, "agreement": "The slab's 3 methods with dispersion span 0.11 eV, or 5% of r²SCAN+rVV10's value.", "zero_point_term_to_add_eV": {"r²SCAN+rVV10": -0.08}}, {"quantity": "adsorption energy", "definition": "The energy of the path's start less that of the reactants apart. It's negative where the gas binds. In that state Si6–As73 formed already, though none of the step's bonds has parted. Only places near the reacting sites were searched.", "eV": {"r²SCAN+rVV10": -1.0, "HSE06-D3(BJ)": -1.19, "rev-vdW-DF2": -0.85, "RPBE": -0.42}, "agreement": "The slab's 3 methods with dispersion agree on the sign, and span 0.34 eV, or 34% of r²SCAN+rVV10's value. RPBE, without dispersion, has the same sign as r²SCAN+rVV10.", "zero_point_term_to_add_eV": {"r²SCAN+rVV10": 0.07}}, {"quantity": "reaction energy", "definition": "The energy of the path's end less that of the reactants apart. It's negative where the step releases energy. The product is the minimum in which this path ends, and may not be the lowest.", "eV": {"r²SCAN+rVV10": -2.54, "HSE06-D3(BJ)": -2.61, "rev-vdW-DF2": -2.29, "RPBE": -1.88}, "agreement": "The slab's 3 methods with dispersion agree on the sign, and span 0.32 eV, or 13% of r²SCAN+rVV10's value. RPBE, without dispersion, has the same sign as r²SCAN+rVV10.", "zero_point_term_to_add_eV": {"r²SCAN+rVV10": 0.07}}], "rate_constants": {"about": "log₁₀ of rates in s⁻¹ over one saddle at one site, by harmonic transition-state theory. Each takes its method's energies, and r²SCAN+rVV10's quantum vibrations of the atoms that the zero-point terms cover, with those under 50 cm⁻¹ raised to that. The spread is that of the methods with dispersion. It isn't the whole error, since tunnelling, other paths, anharmonic motion and the other atoms' entropy are left out. None is given where a barrier is too low for the theory, or from a molecule that the method binds by under 3kT. They haven't been checked against measurements, and aren't rates of growth or etching.", "tables": [{"of": "From the gas over the saddle. It's for a free site and an ideal gas at 1 Torr, and holds while adsorbed molecules mostly desorb again. None is given where they would mostly fill the site.", "rates": [{"celsius": 400, "log10_per_second": {"r²SCAN+rVV10": null, "HSE06-D3(BJ)": null, "rev-vdW-DF2": 4.2, "RPBE": 1.2}}, {"celsius": 600, "log10_per_second": {"r²SCAN+rVV10": 4.6, "HSE06-D3(BJ)": null, "rev-vdW-DF2": 3.8, "RPBE": 1.5}}, {"celsius": 800, "log10_per_second": {"r²SCAN+rVV10": 4.3, "HSE06-D3(BJ)": null, "rev-vdW-DF2": 3.7, "RPBE": 1.8}}, {"celsius": 1000, "log10_per_second": {"r²SCAN+rVV10": 4.1, "HSE06-D3(BJ)": null, "rev-vdW-DF2": 3.6, "RPBE": 2.0}}]}, {"of": "From the path's start over the saddle. The molecule can desorb instead, so this doesn't rank gases by how readily they react.", "rates": [{"celsius": 400, "log10_per_second": {"r²SCAN+rVV10": 8.8, "HSE06-D3(BJ)": 8.2, "rev-vdW-DF2": 8.9, "RPBE": 9.1}, "spread_in_decades": 0.7}, {"celsius": 600, "log10_per_second": {"r²SCAN+rVV10": 9.7, "HSE06-D3(BJ)": 9.3, "rev-vdW-DF2": 9.8, "RPBE": 9.9}, "spread_in_decades": 0.5}, {"celsius": 800, "log10_per_second": {"r²SCAN+rVV10": 10.2, "HSE06-D3(BJ)": 9.9, "rev-vdW-DF2": 10.3, "RPBE": 10.5}, "spread_in_decades": 0.4}, {"celsius": 1000, "log10_per_second": {"r²SCAN+rVV10": 10.6, "HSE06-D3(BJ)": 10.4, "rev-vdW-DF2": 10.7, "RPBE": 10.8}, "spread_in_decades": 0.3}]}, {"of": "Backwards from the path's end over the saddle.", "rates": [{"celsius": 400, "log10_per_second": {"r²SCAN+rVV10": -2.4, "HSE06-D3(BJ)": -2.0, "rev-vdW-DF2": -1.6, "RPBE": -1.4}, "spread_in_decades": 0.8}, {"celsius": 600, "log10_per_second": {"r²SCAN+rVV10": 1.2, "HSE06-D3(BJ)": 1.4, "rev-vdW-DF2": 1.8, "RPBE": 1.9}, "spread_in_decades": 0.6}, {"celsius": 800, "log10_per_second": {"r²SCAN+rVV10": 3.4, "HSE06-D3(BJ)": 3.6, "rev-vdW-DF2": 3.9, "RPBE": 4.0}, "spread_in_decades": 0.5}, {"celsius": 1000, "log10_per_second": {"r²SCAN+rVV10": 4.9, "HSE06-D3(BJ)": 5.1, "rev-vdW-DF2": 5.4, "RPBE": 5.4}, "spread_in_decades": 0.5}]}]}, "notes": ["HSE06-D3(BJ)'s values are less sure, since the program warned of the surface before the step, the path's start, the saddle and the path's end (dispersion reference change)."], "states": {"about": "All of these are r²SCAN+rVV10's, unless a key names another method. An atom's number is its place in the cell, and a bonded neighbour is any atom within about 1.3 times the sum of the covalent radii, which at a saddle can be a mere contact. Energies count from the surface before the step, with any arriving gas far away. An imaginary wavenumber is from DFT's curvature along a direction that the optimiser's model gave, so its size is a lower limit. Stiff vibrations are the harmonic ones above 1300 cm⁻¹, of the atoms around the reacting bonds alone. Bader's charges are left out where their basins were doubtful, and on a slab with covalent bonds between like atoms, where their signs can mislead. Löwdin's are on another scale, and are too positive by the electrons that their orbitals miss, as their mean shows. A slab's gap and edges are those of the whole thin slab at its k-points, surface states and underside included, so they aren't the material's own. Those points omit Γ, so they can overstate even the slab's gap, and serve only to compare states. Where a molecule has no bound empty level, its LUMO is a state of its box. The dipole is the whole cell's, and is positive where its positive end is on top.", "in_order": [{"state": "the surface before the step", "is": "a minimum", "bonded_neighbours_Å": {"Si6": "Si13 2.33, Si12 2.33, Si8 2.34", "Si8": "Si6 2.34, Si14 2.38, Si16 2.38"}, "loewdin_charges_e": {"Si6": 0.24, "Si8": -0.12, "mean of all atoms": 0.04}, "gap_eV": {"r²SCAN+rVV10": 0.45, "HSE06-D3(BJ)": 0.8}, "band_edges_from_the_vacuum_eV": {"r²SCAN+rVV10": {"highest_filled": -5.34, "lowest_empty": -4.9}, "HSE06-D3(BJ)": {"highest_filled": -5.5, "lowest_empty": -4.7}}, "dipole_e_Å": -0.16}, {"state": "the arriving gas", "is": "a molecule of AsH₃", "lengths_Å": {"As73–H74": 1.52}, "stiff_vibrations_per_cm": [2189, 2204, 2204], "bonded_neighbours_Å": {"As73": "H76 1.52, H75 1.52, H74 1.52", "H74": "As73 1.52"}, "loewdin_charges_e": {"As73": 0.09, "H74": 0.03, "mean of all atoms": 0.04}, "homo_lumo_gap_eV": {"r²SCAN+rVV10": 6.79, "HSE06-D3(BJ)": 6.85}}, {"state": "the path's start", "is": "a minimum", "energy_eV": -1.0, "lengths_Å": {"As73–Si6": 2.42, "H74–Si8": 4.33, "As73–H74": 1.5}, "stiff_vibrations_per_cm": [2103, 2258, 2276], "bonded_neighbours_Å": {"Si6": "Si12 2.36, Si13 2.36, Si8 2.42, As73 2.42", "Si8": "Si16 2.40, Si14 2.40, Si6 2.42", "As73": "H75 1.50, H74 1.50, H76 1.51, Si6 2.42", "H74": "As73 1.50"}, "loewdin_charges_e": {"Si6": 0.12, "Si8": -0.19, "As73": 0.44, "H74": 0.07, "mean of all atoms": 0.04}, "gap_eV": {"r²SCAN+rVV10": 0.6, "HSE06-D3(BJ)": 0.96}, "dipole_e_Å": 0.33}, {"state": "the saddle", "is": "a saddle", "energy_eV": -0.42, "lengths_Å": {"As73–Si6": 2.4, "H74–Si8": 2.15, "As73–H74": 1.63}, "angles_deg": {"H74–As73–Si6": 86, "As73–H74–Si8": 114}, "imaginary_wavenumber_per_cm": 844, "stiff_vibrations_per_cm": [1495, 2098, 2243], "bonded_neighbours_Å": {"Si6": "Si13 2.35, Si12 2.35, Si8 2.42, As73 2.40", "Si8": "Si16 2.38, Si14 2.38, Si6 2.42", "As73": "H75 1.50, H76 1.52, H74 1.63, Si6 2.40", "H74": "As73 1.63"}, "loewdin_charges_e": {"Si6": 0.1, "Si8": -0.16, "As73": 0.3, "H74": 0.06, "mean of all atoms": 0.04}, "gap_eV": {"r²SCAN+rVV10": 0.58, "HSE06-D3(BJ)": 0.93}, "dipole_e_Å": 0.26}, {"state": "the path's end", "is": "a minimum", "energy_eV": -2.54, "lengths_Å": {"As73–Si6": 2.38, "H74–Si8": 1.49, "As73–H74": 3.87}, "stiff_vibrations_per_cm": [2121, 2150, 2165], "bonded_neighbours_Å": {"Si6": "Si12 2.36, Si13 2.36, Si8 2.40, As73 2.38", "Si8": "H74 1.49, Si14 2.36, Si16 2.36, Si6 2.40", "As73": "H75 1.52, H76 1.53, Si6 2.38", "H74": "Si8 1.49"}, "loewdin_charges_e": {"Si6": 0.11, "Si8": 0.17, "As73": 0.03, "H74": -0.04, "mean of all atoms": 0.04}, "gap_eV": {"r²SCAN+rVV10": 0.63, "HSE06-D3(BJ)": 0.99}, "dipole_e_Å": -0.09}]}, "structures": {"about": "Positions in Å of the reacting groups and the atoms that hold them, with the vacuum along +z. The slab is periodic in its plane, so two bonded atoms may be printed a cell apart. The minima and saddles are r²SCAN+rVV10's.", "the path's start": "Si6 6.04 6.04 14.75; Si8 7.71 7.71 15.33; Si12 6.94 4.10 13.75; Si13 4.10 6.94 13.75; Si14 9.34 6.80 13.81; Si16 6.80 9.34 13.81; As73 5.17 5.14 16.81; H74 6.12 4.50 17.77; H75 4.45 6.09 17.72; H76 4.13 4.05 16.63", "the saddle": "Si6 5.98 5.97 14.77; Si8 7.66 7.66 15.18; Si12 6.95 4.08 13.77; Si13 4.08 6.94 13.78; Si14 9.37 6.77 13.78; Si16 6.79 9.38 13.79; As73 5.98 5.82 17.17; H74 7.31 6.77 17.11; H75 4.96 6.81 17.66; H76 5.64 4.61 18.01", "the path's end": "Si6 5.89 5.88 14.98; Si8 7.59 7.58 15.00; Si12 6.91 4.13 13.78; Si13 4.12 6.91 13.79; Si14 9.41 6.74 13.75; Si16 6.74 9.40 13.76; As73 5.42 5.21 17.22; H74 7.99 7.99 16.38; H75 4.36 6.29 17.38; H76 4.39 4.20 16.73"}, "run_times": ["relaxations with the learned potential PET-MAD and D3(BJ) (72 atoms): 24 s on 8 vCPUs (AMD EPYC).", "r²SCAN+rVV10 relaxation in our DFT code, with the learned potential PET-MAD choosing the steps, 3 runs (72 to 76 atoms): 43 to 66 s each on 16 vCPUs (AMD EPYC).", "r²SCAN+rVV10 single point in our DFT code, with a search for lower electronic states, 6 runs (72 to 76 atoms): 70 to 122 s each on 16 vCPUs (AMD EPYC, Intel Xeon).", "search for the step's paths with the learned potential PET-MAD and D3(BJ), 2 runs (76 to 82 atoms): 1,688 to 2,775 s each on 16 vCPUs (AMD EPYC).", "r²SCAN+rVV10 relaxation of a molecule in our DFT code, with the learned potential PET-MAD choosing the steps (4 atoms): 14 s on 8 vCPUs (AMD EPYC).", "r²SCAN+rVV10 single point of a molecule in our DFT code, with a search for lower electronic states (4 atoms): 15 s on 8 vCPUs (AMD EPYC).", "r²SCAN+rVV10 search for saddles and their ends in our DFT code, with the learned potential PET-MAD choosing the steps (76 atoms): 656 s on 16 vCPUs (AMD EPYC).", "rev-vdW-DF2 single point of a molecule in our DFT code, with a search for lower electronic states (4 atoms): 11 s on 8 vCPUs (AMD EPYC).", "RPBE single point of a molecule in our DFT code, with a search for lower electronic states (4 atoms): 7 s on 8 vCPUs (AMD EPYC).", "HSE06-D3(BJ) single point of a molecule in our DFT code, with a search for lower electronic states (4 atoms): 12 s on 8 vCPUs (AMD EPYC).", "rev-vdW-DF2 single point in our DFT code, with a search for lower electronic states (72 atoms): 71 s on 16 vCPUs (Intel Xeon).", "RPBE single point in our DFT code, with a search for lower electronic states (72 atoms): 53 s on 16 vCPUs (AMD EPYC).", "HSE06-D3(BJ) single point in our DFT code, with a search for lower electronic states (72 atoms): 19 s on one H200.", "rev-vdW-DF2 single points on 3 structures in our DFT code, with a search for lower electronic states (76 atoms): 212 s on 16 vCPUs (AMD EPYC).", "RPBE single points on 3 structures in our DFT code, with a search for lower electronic states (76 atoms): 182 s on 16 vCPUs (AMD EPYC).", "HSE06-D3(BJ) single points on 3 structures in our DFT code, with a search for lower electronic states (76 atoms): 48 s on one H200.", "r²SCAN+rVV10 force constants by finite differences in our DFT code, 4 runs (72 to 76 atoms): 266 to 524 s each on 16 vCPUs (AMD EPYC, Intel Xeon).", "r²SCAN+rVV10 force constants by finite differences in our DFT code (4 atoms): 38 s on 8 vCPUs (AMD EPYC)."]}